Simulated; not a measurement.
{"material": "amorphous Al₀.₇Sm₀.₃O₁.₅ on GaN", "family": "amorphous insulators on GaN and silicon carbide", "design": {"channel": "GaN", "host": "Al", "guest": "Sm", "share": 0.3, "nitrogen": 0}, "what": "one periodic stack of amorphous Al₀.₇Sm₀.₃O₁.₅ and GaN(0001), with two interfaces", "formula": "Al35Ga120Sm15H18N120O84", "method": "Quenched from the melt with the learned potential PET-MAD, and partly relaxed in r²SCAN (our DFT code) with the channel's inner planes held. The barriers use this stack's line-up, HSE06 edges for the channel, and dielectric-dependent PBE0 edges for the vibrating glass. The channel is two mirrored halves, whose backs are capped with hydrogen and face each other across a gap.", "check_against_measurements": {"summary": "Barriers for holes were compared with 18 photoemission values from three groups, mostly of simple oxides on GaN. A change of insulator within one group's values was 0.63 eV off, against 1.03 eV for predicting no change, but among the metal oxides alone it was hardly better than predicting no change. Barriers for electrons failed the same check (1.6 eV off, no better than no change), and oxynitrides, the interface's own dipole and the other properties are unchecked.", "properties": {"barrier for holes": {"bar": "missed, with an error in a change of 0.63 eV, where 0.5 was allowed and predicting no change gives 1.03", "least_change_taken_as_resolved": "0.65 eV"}}, "failed": {"barrier for electrons": "an error in a change of 1.63 eV, against a bar of 0.50 and 1.60 for predicting no change"}}, "known_limit": "Against 12 measured cases on GaN and SiC, ten of this method's conduction edges were within about 0.8 eV, as often high as low. MgO's was about 3 eV too low, and that of an oxide of Al and Ti 1.5 eV too high. So a change in the barrier for electrons between insulators was no better than predicting none. Where our DFT code holds a lanthanide's 4f shell in the core, it uses pslibrary's PAW files with an added f projector. That projector was set by agreement with VASP, so a repeat in VASP isn't wholly independent.", "caveats": ["The learned potential treated Sm as Y. DFT has Sm with its 4f shell in the core, so the edges leave out any 4f levels.", "By our own rule, a cell is partly crystallised if its cations' strongest Bragg peak is over half a perfect crystal's. Glassy ones have 0.15 to 0.4 of it, and some lie between.", "The hybrid's gaps of these glasses can miss those of real films by about 2 eV either way. Silica's is 9.9 eV against a measured 8.9 (Afanas'ev and Stesmans, 2000), and MgO's barriers on GaN are 2.3 eV for holes and 0.1 for electrons, against a measured 1.2 and 2.8 (Supardan and colleagues, 2019)."], "against_photoemission": "This very pair wasn't compared. In the check's Al₂O₃ on GaN, the insulator's conduction edge over the channel's valence edge is 0.13 eV above the median of 3 series of measurements (whose values span 0.8 eV), and the barrier for holes is within 0.1 eV of the median of 2 series of measurements (whose values span 0.8 eV). This design may miss by another amount.", "quench_ps": 13.8, "partly_crystallised": false, "strongest_bragg_peak_of_the_cations": 0.188, "barriers_ev": {"electrons": 2.263, "holes": 1.166}, "r2scan_gap_at_one_k_point_ev": 2.244, "largest_force_left_ev_angstrom": 0.054, "structure_from_learned_potential": {"lattice_angstrom": [[9.567, 5.524, 0.0], [-9.567, 5.524, 0.0], [0.0, 0.0, 46.69]], "sites_fractional": [["Ga", 0.0006, 0.496, 0.5973], ["Ga", 0.1678, 0.8312, 0.5992], ["Ga", 0.0102, 0.0035, 0.6016], ["Ga", 0.1667, 0.3313, 0.6015], ["Ga", 0.3344, 0.6663, 0.597], ["Ga", 0.3388, 0.1723, 0.6014], ["Ga", 0.5096, 0.501, 0.6022], ["Ga", 0.6684, 0.8311, 0.5985], ["Ga", 0.5071, 0.001, 0.6029], ["Ga", 0.6695, 0.3283, 0.6041], ["Ga", 0.8372, 0.6697, 0.6002], ["Ga", 0.8356, 0.1652, 0.5992], ["N", 0.167, 0.6655, 0.5851], ["N", 0.3378, 0.0011, 0.5895], ["N", 0.1721, 0.1694, 0.5868], ["N", 0.3389, 0.498, 0.5888], ["N", 0.5029, 0.8353, 0.586], ["N", 0.5083, 0.3357, 0.5875], ["N", 0.67, 0.6653, 0.5863], ["N", 0.8388, 0.9978, 0.5879], ["N", 0.6677, 0.1657, 0.5872], ["N", 0.8321, 0.4985, 0.5886], ["N", 0.0033, 0.8342, 0.5863], ["N", 0.0028, 0.331, 0.5853], ["Ga", 0.1664, 0.6668, 0.544], ["Ga", 0.3347, 0.0008, 0.5461], ["Ga", 0.1674, 0.167, 0.5454], ["Ga", 0.3342, 0.4985, 0.5457], ["Ga", 0.5008, 0.8348, 0.5447], ["Ga", 0.5017, 0.3339, 0.5459], ["Ga", 0.6666, 0.6657, 0.5449], ["Ga", 0.8348, 1.0, 0.5454], ["Ga", 0.6662, 0.167, 0.5456], ["Ga", 0.8317, 0.4991, 0.5457], ["Ga", 0.0001, 0.8337, 0.545], ["Ga", 0.0007, 0.3327, 0.5444], ["N", 0.0, 0.5, 0.5316], ["N", 0.1667, 0.8333, 0.5316], ["N", 0.0, 0.0, 0.5316], ["N", 0.1667, 0.3333, 0.5316], ["N", 0.3333, 0.6667, 0.5316], ["N", 0.3333, 0.1667, 0.5316], ["N", 0.5, 0.5, 0.5316], ["N", 0.6667, 0.8333, 0.5316], ["N", 0.5, 0.0, 0.5316], ["N", 0.6667, 0.3333, 0.5316], ["N", 0.8333, 0.6667, 0.5316], ["N", 0.8333, 0.1667, 0.5316], ["Ga", 0.0, 0.5, 0.4897], ["Ga", 0.1667, 0.8333, 0.4897], ["Ga", 0.0, 0.0, 0.4897], ["Ga", 0.1667, 0.3333, 0.4897], ["Ga", 0.3333, 0.6667, 0.4897], ["Ga", 0.3333, 0.1667, 0.4897], ["Ga", 0.5, 0.5, 0.4897], ["Ga", 0.6667, 0.8333, 0.4897], ["Ga", 0.5, 0.0, 0.4897], ["Ga", 0.6667, 0.3333, 0.4897], ["Ga", 0.8333, 0.6667, 0.4897], ["Ga", 0.8333, 0.1667, 0.4897], ["N", 0.1667, 0.6667, 0.476], ["N", 0.3333, 1.0, 0.476], ["N", 0.1667, 0.1667, 0.476], ["N", 0.3333, 0.5, 0.476], ["N", 0.5, 0.8333, 0.476], ["N", 0.5, 0.3333, 0.476], ["N", 0.6667, 0.6667, 0.476], ["N", 0.8333, 1.0, 0.476], ["N", 0.6667, 0.1667, 0.476], ["N", 0.8333, 0.5, 0.476], ["N", 0.0, 0.8333, 0.476], ["N", 1.0, 0.3333, 0.476], ["Ga", 0.1667, 0.6667, 0.4341], ["Ga", 0.3333, 1.0, 0.4341], ["Ga", 0.1667, 0.1667, 0.4341], ["Ga", 0.3333, 0.5, 0.4341], ["Ga", 0.5, 0.8333, 0.4341], ["Ga", 0.5, 0.3333, 0.4341], ["Ga", 0.6667, 0.6667, 0.4341], ["Ga", 0.8333, 1.0, 0.4341], ["Ga", 0.6667, 0.1667, 0.4341], ["Ga", 0.8333, 0.5, 0.4341], ["Ga", 0.0, 0.8333, 0.4341], ["Ga", 1.0, 0.3333, 0.4341], ["N", 0.0, 0.5, 0.4203], ["N", 0.1667, 0.8333, 0.4203], ["N", 0.0, 0.0, 0.4203], ["N", 0.1667, 0.3333, 0.4203], ["N", 0.3333, 0.6667, 0.4203], ["N", 0.3333, 0.1667, 0.4203], ["N", 0.5, 0.5, 0.4203], ["N", 0.6667, 0.8333, 0.4203], ["N", 0.5, 0.0, 0.4203], ["N", 0.6667, 0.3333, 0.4203], ["N", 0.8333, 0.6667, 0.4203], ["N", 0.8333, 0.1667, 0.4203], ["Ga", 0.0, 0.5, 0.3784], ["Ga", 0.1667, 0.8333, 0.3784], ["Ga", 0.0, 0.0, 0.3784], ["Ga", 0.1667, 0.3333, 0.3784], ["Ga", 0.3333, 0.6667, 0.3784], ["Ga", 0.3333, 0.1667, 0.3784], ["Ga", 0.5, 0.5, 0.3784], ["Ga", 0.6667, 0.8333, 0.3784], ["Ga", 0.5, 0.0, 0.3784], ["Ga", 0.6667, 0.3333, 0.3784], ["Ga", 0.8333, 0.6667, 0.3784], ["Ga", 0.8333, 0.1667, 0.3784], ["N", 0.1667, 0.6667, 0.3647], ["N", 0.3333, 1.0, 0.3647], ["N", 0.1667, 0.1667, 0.3647], ["N", 0.3333, 0.5, 0.3647], ["N", 0.5, 0.8333, 0.3647], ["N", 0.5, 0.3333, 0.3647], ["N", 0.6667, 0.6667, 0.3647], ["N", 0.8333, 1.0, 0.3647], ["N", 0.6667, 0.1667, 0.3647], ["N", 0.8333, 0.5, 0.3647], ["N", 0.0, 0.8333, 0.3647], ["N", 1.0, 0.3333, 0.3647], ["H", 0.3333, 1.0, 0.3429], ["H", 0.1667, 0.1667, 0.3429], ["H", 0.3333, 0.5, 0.3429], ["H", 0.5, 0.8333, 0.3429], ["H", 0.6667, 0.6667, 0.3429], ["H", 0.6667, 0.1667, 0.3429], ["H", 0.8333, 0.5, 0.3429], ["H", 0.0, 0.8333, 0.3429], ["H", 1.0, 0.3333, 0.3429], ["Ga", 0.9973, 0.4978, 0.0031], ["Ga", 0.1653, 0.8374, 0.9995], ["Ga", 0.0017, 0.0046, 0.0011], ["Ga", 0.1689, 0.3369, 0.9996], ["Ga", 0.3341, 0.6734, 0.9962], ["Ga", 0.334, 0.1683, 0.9971], ["Ga", 0.5078, 0.5044, 0.0003], ["Ga", 0.6699, 0.8439, 0.0031], ["Ga", 0.4991, 0.0025, 0.0006], ["Ga", 0.6719, 0.3363, 0.0007], ["Ga", 0.8337, 0.669, 0.9988], ["Ga", 0.8375, 0.171, 0.0039], ["N", 0.1678, 0.6696, 0.0128], ["N", 0.3329, 0.0034, 0.0131], ["N", 0.1718, 0.1714, 0.0135], ["N", 0.3377, 0.5063, 0.0111], ["N", 0.4965, 0.8344, 0.0138], ["N", 0.5016, 0.3333, 0.0127], ["N", 0.669, 0.6735, 0.0138], ["N", 0.8382, 0.0058, 0.0159], ["N", 0.6684, 0.1695, 0.0143], ["N", 0.8323, 0.504, 0.0148], ["N", 0.9977, 0.8353, 0.0135], ["N", 0.0053, 0.3351, 0.0157], ["Ga", 0.168, 0.6679, 0.055], ["Ga", 0.3329, 0.0008, 0.0551], ["Ga", 0.1681, 0.1676, 0.0552], ["Ga", 0.3339, 0.5015, 0.0545], ["Ga", 0.4984, 0.8327, 0.0555], ["Ga", 0.4995, 0.3324, 0.0551], ["Ga", 0.6675, 0.6673, 0.0556], ["Ga", 0.8346, 0.0006, 0.0569], ["Ga", 0.6665, 0.167, 0.0561], ["Ga", 0.8328, 0.5008, 0.0561], ["Ga", 0.9994, 0.8331, 0.0553], ["Ga", 0.0014, 0.3336, 0.0567], ["N", 0.0, 0.5, 0.0693], ["N", 0.1667, 0.8333, 0.0693], ["N", 0.0, 0.0, 0.0693], ["N", 0.1667, 0.3333, 0.0693], ["N", 0.3333, 0.6667, 0.0693], ["N", 0.3333, 0.1667, 0.0693], ["N", 0.5, 0.5, 0.0693], ["N", 0.6667, 0.8333, 0.0693], ["N", 0.5, 0.0, 0.0693], ["N", 0.6667, 0.3333, 0.0693], ["N", 0.8333, 0.6667, 0.0693], ["N", 0.8333, 0.1667, 0.0693], ["Ga", 0.0, 0.5, 0.1112], ["Ga", 0.1667, 0.8333, 0.1112], ["Ga", 0.0, 0.0, 0.1112], ["Ga", 0.1667, 0.3333, 0.1112], ["Ga", 0.3333, 0.6667, 0.1112], ["Ga", 0.3333, 0.1667, 0.1112], ["Ga", 0.5, 0.5, 0.1112], ["Ga", 0.6667, 0.8333, 0.1112], ["Ga", 0.5, 0.0, 0.1112], ["Ga", 0.6667, 0.3333, 0.1112], ["Ga", 0.8333, 0.6667, 0.1112], ["Ga", 0.8333, 0.1667, 0.1112], ["N", 0.1667, 0.6667, 0.125], ["N", 0.3333, 1.0, 0.125], ["N", 0.1667, 0.1667, 0.125], ["N", 0.3333, 0.5, 0.125], ["N", 0.5, 0.8333, 0.125], ["N", 0.5, 0.3333, 0.125], ["N", 0.6667, 0.6667, 0.125], ["N", 0.8333, 1.0, 0.125], ["N", 0.6667, 0.1667, 0.125], ["N", 0.8333, 0.5, 0.125], ["N", 0.0, 0.8333, 0.125], ["N", 1.0, 0.3333, 0.125], ["Ga", 0.1667, 0.6667, 0.1669], ["Ga", 0.3333, 1.0, 0.1669], ["Ga", 0.1667, 0.1667, 0.1669], ["Ga", 0.3333, 0.5, 0.1669], ["Ga", 0.5, 0.8333, 0.1669], ["Ga", 0.5, 0.3333, 0.1669], ["Ga", 0.6667, 0.6667, 0.1669], ["Ga", 0.8333, 1.0, 0.1669], ["Ga", 0.6667, 0.1667, 0.1669], ["Ga", 0.8333, 0.5, 0.1669], ["Ga", 0.0, 0.8333, 0.1669], ["Ga", 1.0, 0.3333, 0.1669], ["N", 0.0, 0.5, 0.1806], ["N", 0.1667, 0.8333, 0.1806], ["N", 0.0, 0.0, 0.1806], ["N", 0.1667, 0.3333, 0.1806], ["N", 0.3333, 0.6667, 0.1806], ["N", 0.3333, 0.1667, 0.1806], ["N", 0.5, 0.5, 0.1806], ["N", 0.6667, 0.8333, 0.1806], ["N", 0.5, 0.0, 0.1806], ["N", 0.6667, 0.3333, 0.1806], ["N", 0.8333, 0.6667, 0.1806], ["N", 0.8333, 0.1667, 0.1806], ["Ga", 0.0, 0.5, 0.2225], ["Ga", 0.1667, 0.8333, 0.2225], ["Ga", 0.0, 0.0, 0.2225], ["Ga", 0.1667, 0.3333, 0.2225], ["Ga", 0.3333, 0.6667, 0.2225], ["Ga", 0.3333, 0.1667, 0.2225], ["Ga", 0.5, 0.5, 0.2225], ["Ga", 0.6667, 0.8333, 0.2225], ["Ga", 0.5, 0.0, 0.2225], ["Ga", 0.6667, 0.3333, 0.2225], ["Ga", 0.8333, 0.6667, 0.2225], ["Ga", 0.8333, 0.1667, 0.2225], ["N", 0.1667, 0.6667, 0.2362], ["N", 0.3333, 1.0, 0.2362], ["N", 0.1667, 0.1667, 0.2362], ["N", 0.3333, 0.5, 0.2362], ["N", 0.5, 0.8333, 0.2362], ["N", 0.5, 0.3333, 0.2362], ["N", 0.6667, 0.6667, 0.2362], ["N", 0.8333, 1.0, 0.2362], ["N", 0.6667, 0.1667, 0.2362], ["N", 0.8333, 0.5, 0.2362], ["N", 0.0, 0.8333, 0.2362], ["N", 1.0, 0.3333, 0.2362], ["H", 0.3333, 1.0, 0.2581], ["H", 0.1667, 0.1667, 0.2581], ["H", 0.3333, 0.5, 0.2581], ["H", 0.5, 0.8333, 0.2581], ["H", 0.6667, 0.6667, 0.2581], ["H", 0.6667, 0.1667, 0.2581], ["H", 0.8333, 0.5, 0.2581], ["H", 0.0, 0.8333, 0.2581], ["H", 1.0, 0.3333, 0.2581], ["Sm", 0.1045, 0.6461, 0.9379], ["Al", 0.2002, 0.6331, 0.7483], ["O", 0.6056, 0.1586, 0.7162], ["Sm", 0.7029, 0.1405, 0.6751], ["O", 0.7338, 0.0089, 0.7122], ["O", 0.6257, 0.7863, 0.637], ["Al", 0.2465, 0.3384, 0.8087], ["Al", 0.8309, 0.8262, 0.7875], ["O", 0.7525, 0.4307, 0.7679], ["O", 0.5399, 0.5032, 0.9607], ["O", 0.2936, 0.7013, 0.7806], ["O", 0.9113, 0.4016, 0.8109], ["O", 0.0598, 0.0021, 0.6395], ["Sm", 0.1266, 0.0316, 0.8321], ["Al", 0.6944, 0.6653, 0.8431], ["O", 0.9736, 0.4653, 0.9651], ["Al", 0.5212, 0.3428, 0.6563], ["Sm", 0.4886, 0.1425, 0.9267], ["O", 0.274, 0.7376, 0.9015], ["O", 0.3045, 0.0018, 0.9036], ["O", 0.3265, 0.6092, 0.7305], ["Al", 0.8379, 0.3227, 0.9426], ["Al", 0.1164, 0.8355, 0.7704], ["O", 0.5329, 0.914, 0.7538], ["O", 0.3194, 0.6876, 0.9562], ["O", 0.2862, 0.9446, 0.7859], ["O", 0.7005, 0.0635, 0.8448], ["O", 0.7497, 0.566, 0.9078], ["O", 0.8459, 0.1758, 0.9628], ["O", 0.0297, 0.8433, 0.6904], ["O", 0.9163, 0.3088, 0.6869], ["O", 0.9908, 0.0507, 0.862], ["O", 0.3241, 0.6937, 0.636], ["O", 0.3118, 0.0387, 0.6983], ["Al", 0.0675, 0.2027, 0.8831], ["O", 0.5793, 0.495, 0.8564], ["Al", 0.1562, 0.6493, 0.651], ["O", 0.1271, 0.7839, 0.6386], ["O", 0.6741, 0.8072, 0.852], ["O", 0.0476, 0.4655, 0.7517], ["Al", 0.4285, 0.8929, 0.7849], ["O", 0.7193, 0.6666, 0.8058], ["Al", 0.3087, 0.596, 0.6934], ["O", 0.8431, 0.1864, 0.6376], ["Sm", 0.1361, 0.9911, 0.9312], ["O", 0.6856, 0.8874, 0.9647], ["O", 0.8187, 0.1828, 0.7613], ["Sm", 0.3508, 0.3789, 0.9316], ["Al", 0.0129, 0.8376, 0.6537], ["O", 0.5411, 0.3561, 0.9162], ["O", 0.5311, 0.5345, 0.7343], ["O", 0.2408, 0.1746, 0.7909], ["O", 0.5356, 0.9822, 0.6421], ["O", 0.9431, 0.1486, 0.9122], ["Al", 0.0528, 0.4021, 0.8307], ["O", 0.785, 0.3974, 0.8664], ["O", 0.4959, 0.8045, 0.8104], ["Al", 0.4067, 0.7332, 0.9212], ["Al", 0.6454, 0.4124, 0.8826], ["Al", 0.4096, 0.1371, 0.7865], ["O", 0.1451, 0.8381, 0.9606], ["O", 0.5095, 0.2977, 0.8085], ["Al", 0.216, 0.8441, 0.8848], ["O", 0.1554, 0.3241, 0.9594], ["O", 0.4481, 0.6001, 0.9167], ["Al", 0.9989, 0.1751, 0.9476], ["Al", 0.4555, 0.3247, 0.8427], ["O", 0.7709, 0.7982, 0.7527], ["Al", 0.4551, 0.1722, 0.7162], ["Al", 0.6681, 0.073, 0.7401], ["Sm", 0.8996, 0.9227, 0.7154], ["O", 0.6955, 0.3444, 0.9595], ["O", 0.132, 0.3114, 0.6404], ["Al", 0.9205, 0.4704, 0.7748], ["O", 0.0514, 0.2552, 0.8073], ["Sm", 0.1991, 0.1973, 0.6712], ["O", 0.6481, 0.3032, 0.6442], ["Al", 0.6605, 0.9132, 0.8252], ["Al", 0.6781, 0.481, 0.943], ["Al", 0.6633, 0.018, 0.9451], ["Sm", 0.5972, 0.4832, 0.7741], ["Al", 0.8815, 0.7276, 0.8939], ["O", 0.0083, 0.3099, 0.8653], ["O", 0.3171, 0.4447, 0.6851], ["O", 0.5332, 0.0786, 0.7966], ["O", 0.0233, 0.491, 0.6365], ["Sm", 0.7741, 0.9899, 0.8833], ["O", 0.1147, 0.9597, 0.743], ["O", 0.4699, 0.3164, 0.6935], ["O", 0.4673, 0.7517, 0.6857], ["O", 0.1653, 0.611, 0.6855], ["Sm", 0.9993, 0.6695, 0.8293], ["O", 0.2015, 0.214, 0.9051], ["Al", 0.1727, 0.8935, 0.7134], ["O", 0.3315, 0.1674, 0.9568], ["O", 0.836, 0.8469, 0.9071], ["Sm", 0.5723, 0.7555, 0.7274], ["O", 0.0042, 0.0307, 0.9617], ["O", 0.2781, 0.2706, 0.8417], ["O", 0.5834, 0.8828, 0.9165], ["O", 0.8439, 0.7153, 0.6397], ["O", 0.3629, 0.2249, 0.6392], ["O", 0.5197, 0.0194, 0.9616], ["O", 0.9469, 0.4391, 0.9148], ["O", 0.2379, 0.2782, 0.7292], ["Sm", 0.6771, 0.2385, 0.8284], ["Sm", 0.0089, 0.2736, 0.7252], ["Al", 0.9157, 0.1337, 0.7841], ["O", 0.8586, 0.7044, 0.8569], ["Al", 0.9467, 0.4244, 0.8784], ["O", 0.7039, 0.1671, 0.9212], ["O", 0.5653, 0.5129, 0.6425], ["O", 0.1739, 0.7725, 0.7374], ["O", 0.7224, 0.7508, 0.6911], ["O", 0.0638, 0.5538, 0.8548], ["Al", 0.3646, 0.6229, 0.8028], ["Al", 0.4905, 0.8111, 0.6513], ["Al", 0.6856, 0.6871, 0.6569], ["O", 0.1704, 0.8674, 0.8498], ["O", 0.0511, 0.774, 0.9045], ["O", 0.0205, 0.6571, 0.783], ["O", 0.8058, 0.9664, 0.801], ["O", 0.4027, 0.4875, 0.7927], ["O", 0.0147, 0.1211, 0.6944], ["O", 0.8073, 0.6478, 0.9596], ["Al", 0.9906, 0.3303, 0.653], ["O", 0.2319, 0.4922, 0.8237], ["O", 0.0079, 0.11, 0.7561], ["Sm", 0.6644, 0.7271, 0.9357], ["Al", 0.1862, 0.1408, 0.7541], ["Al", 0.396, 0.4096, 0.7146], ["O", 0.4124, 0.1978, 0.7511], ["O", 0.0059, 0.8737, 0.7974], ["O", 0.5247, 0.2436, 0.864]]}, "structure_after_r2scan": {"lattice_angstrom": [[9.567, 5.524, 0.0], [-9.567, 5.524, 0.0], [0.0, 0.0, 46.69]], "sites_fractional": [["Ga", 0.9967, 0.494, 0.5972], ["Ga", 0.1636, 0.8293, 0.599], ["Ga", 0.0056, 0.0009, 0.6014], ["Ga", 0.1621, 0.3287, 0.6017], ["Ga", 0.3298, 0.6637, 0.5971], ["Ga", 0.3348, 0.1703, 0.601], ["Ga", 0.5048, 0.4984, 0.6021], ["Ga", 0.6636, 0.8289, 0.5988], ["Ga", 0.5026, 0.9988, 0.6025], ["Ga", 0.6649, 0.3263, 0.6042], ["Ga", 0.8327, 0.6676, 0.6002], ["Ga", 0.8311, 0.163, 0.5992], ["N", 0.1632, 0.6637, 0.5849], ["N", 0.3338, 0.9991, 0.5891], ["N", 0.1679, 0.1672, 0.5867], ["N", 0.3347, 0.4958, 0.5887], ["N", 0.4987, 0.8326, 0.5859], ["N", 0.5048, 0.3344, 0.5872], ["N", 0.6658, 0.6635, 0.5864], ["N", 0.8343, 0.9955, 0.5879], ["N", 0.6637, 0.1642, 0.5871], ["N", 0.8284, 0.4968, 0.5885], ["N", 0.999, 0.8318, 0.5861], ["N", 0.9989, 0.329, 0.5852], ["Ga", 0.166, 0.6666, 0.544], ["Ga", 0.3342, 0.0006, 0.5461], ["Ga", 0.1669, 0.1669, 0.5454], ["Ga", 0.3337, 0.4981, 0.5458], ["Ga", 0.5003, 0.8345, 0.5447], ["Ga", 0.5015, 0.3339, 0.5458], ["Ga", 0.6662, 0.6656, 0.545], ["Ga", 0.8342, 0.9996, 0.5456], ["Ga", 0.6658, 0.1669, 0.5456], ["Ga", 0.8311, 0.4989, 0.5458], ["Ga", 0.9995, 0.8334, 0.5449], ["Ga", 0.0004, 0.3324, 0.5444], ["N", 0.0, 0.5, 0.5316], ["N", 0.1667, 0.8333, 0.5316], ["N", 0.0, 0.0, 0.5316], ["N", 0.1667, 0.3333, 0.5316], ["N", 0.3333, 0.6667, 0.5316], ["N", 0.3333, 0.1667, 0.5316], ["N", 0.5, 0.5, 0.5316], ["N", 0.6667, 0.8333, 0.5316], ["N", 0.5, 0.0, 0.5316], ["N", 0.6667, 0.3333, 0.5316], ["N", 0.8333, 0.6667, 0.5316], ["N", 0.8333, 0.1667, 0.5316], ["Ga", 0.0, 0.5, 0.4897], ["Ga", 0.1667, 0.8333, 0.4897], ["Ga", 0.0, 0.0, 0.4897], ["Ga", 0.1667, 0.3333, 0.4897], ["Ga", 0.3333, 0.6667, 0.4897], ["Ga", 0.3333, 0.1667, 0.4897], ["Ga", 0.5, 0.5, 0.4897], ["Ga", 0.6667, 0.8333, 0.4897], ["Ga", 0.5, 0.0, 0.4897], ["Ga", 0.6667, 0.3333, 0.4897], ["Ga", 0.8333, 0.6667, 0.4897], ["Ga", 0.8333, 0.1667, 0.4897], ["N", 0.1667, 0.6667, 0.476], ["N", 0.3333, 1.0, 0.476], ["N", 0.1667, 0.1667, 0.476], ["N", 0.3333, 0.5, 0.476], ["N", 0.5, 0.8333, 0.476], ["N", 0.5, 0.3333, 0.476], ["N", 0.6667, 0.6667, 0.476], ["N", 0.8333, 1.0, 0.476], ["N", 0.6667, 0.1667, 0.476], ["N", 0.8333, 0.5, 0.476], ["N", 0.0, 0.8333, 0.476], ["N", 1.0, 0.3333, 0.476], ["Ga", 0.1667, 0.6667, 0.4341], ["Ga", 0.3333, 1.0, 0.4341], ["Ga", 0.1667, 0.1667, 0.4341], ["Ga", 0.3333, 0.5, 0.4341], ["Ga", 0.5, 0.8333, 0.4341], ["Ga", 0.5, 0.3333, 0.4341], ["Ga", 0.6667, 0.6667, 0.4341], ["Ga", 0.8333, 1.0, 0.4341], ["Ga", 0.6667, 0.1667, 0.4341], ["Ga", 0.8333, 0.5, 0.4341], ["Ga", 0.0, 0.8333, 0.4341], ["Ga", 1.0, 0.3333, 0.4341], ["N", 0.0, 0.5, 0.4203], ["N", 0.1667, 0.8333, 0.4203], ["N", 0.0, 0.0, 0.4203], ["N", 0.1667, 0.3333, 0.4203], ["N", 0.3333, 0.6667, 0.4203], ["N", 0.3333, 0.1667, 0.4203], ["N", 0.5, 0.5, 0.4203], ["N", 0.6667, 0.8333, 0.4203], ["N", 0.5, 0.0, 0.4203], ["N", 0.6667, 0.3333, 0.4203], ["N", 0.8333, 0.6667, 0.4203], ["N", 0.8333, 0.1667, 0.4203], ["Ga", 0.0, 0.5, 0.3784], ["Ga", 0.1667, 0.8333, 0.3784], ["Ga", 0.0, 0.0, 0.3784], ["Ga", 0.1667, 0.3333, 0.3784], ["Ga", 0.3333, 0.6667, 0.3784], ["Ga", 0.3333, 0.1667, 0.3784], ["Ga", 0.5, 0.5, 0.3784], ["Ga", 0.6667, 0.8333, 0.3784], ["Ga", 0.5, 0.0, 0.3784], ["Ga", 0.6667, 0.3333, 0.3784], ["Ga", 0.8333, 0.6667, 0.3784], ["Ga", 0.8333, 0.1667, 0.3784], ["N", 0.1667, 0.6667, 0.3647], ["N", 0.3333, 1.0, 0.3647], ["N", 0.1667, 0.1667, 0.3647], ["N", 0.3333, 0.5, 0.3647], ["N", 0.5, 0.8333, 0.3647], ["N", 0.5, 0.3333, 0.3647], ["N", 0.6667, 0.6667, 0.3647], ["N", 0.8333, 1.0, 0.3647], ["N", 0.6667, 0.1667, 0.3647], ["N", 0.8333, 0.5, 0.3647], ["N", 0.0, 0.8333, 0.3647], ["N", 1.0, 0.3333, 0.3647], ["H", 0.3333, 1.0, 0.3429], ["H", 0.1667, 0.1667, 0.3429], ["H", 0.3333, 0.5, 0.3429], ["H", 0.5, 0.8333, 0.3429], ["H", 0.6667, 0.6667, 0.3429], ["H", 0.6667, 0.1667, 0.3429], ["H", 0.8333, 0.5, 0.3429], ["H", 0.0, 0.8333, 0.3429], ["H", 1.0, 0.3333, 0.3429], ["Ga", 0.9961, 0.4944, 0.003], ["Ga", 0.1646, 0.8385, 0.999], ["Ga", 0.001, 0.0037, 0.0018], ["Ga", 0.1685, 0.3355, 0.0005], ["Ga", 0.3341, 0.6725, 0.9965], ["Ga", 0.3328, 0.1669, 0.9964], ["Ga", 0.5086, 0.5036, 0.0004], ["Ga", 0.6692, 0.8435, 0.0038], ["Ga", 0.4976, 0.0018, 0.0007], ["Ga", 0.6706, 0.3346, 0.0004], ["Ga", 0.8348, 0.667, 0.9989], ["Ga", 0.8355, 0.1692, 0.0044], ["N", 0.1663, 0.6686, 0.0123], ["N", 0.3319, 0.003, 0.0131], ["N", 0.1722, 0.1703, 0.0138], ["N", 0.3383, 0.5057, 0.0114], ["N", 0.4953, 0.834, 0.0142], ["N", 0.5011, 0.332, 0.0127], ["N", 0.6702, 0.6733, 0.0138], ["N", 0.8375, 0.0053, 0.0165], ["N", 0.6671, 0.1684, 0.0146], ["N", 0.8319, 0.5016, 0.0149], ["N", 0.9973, 0.8344, 0.0137], ["N", 0.0042, 0.333, 0.0161], ["Ga", 0.1676, 0.6679, 0.0547], ["Ga", 0.3327, 0.0009, 0.0549], ["Ga", 0.1684, 0.1674, 0.0553], ["Ga", 0.3342, 0.5016, 0.0545], ["Ga", 0.498, 0.8328, 0.0556], ["Ga", 0.4993, 0.3319, 0.0549], ["Ga", 0.6677, 0.6672, 0.0555], ["Ga", 0.8346, 0.0007, 0.0572], ["Ga", 0.6661, 0.167, 0.0561], ["Ga", 0.8326, 0.5004, 0.056], ["Ga", 0.9993, 0.8329, 0.0553], ["Ga", 0.0012, 0.3334, 0.0569], ["N", 0.0, 0.5, 0.0693], ["N", 0.1667, 0.8333, 0.0693], ["N", 0.0, 0.0, 0.0693], ["N", 0.1667, 0.3333, 0.0693], ["N", 0.3333, 0.6667, 0.0693], ["N", 0.3333, 0.1667, 0.0693], ["N", 0.5, 0.5, 0.0693], ["N", 0.6667, 0.8333, 0.0693], ["N", 0.5, 0.0, 0.0693], ["N", 0.6667, 0.3333, 0.0693], ["N", 0.8333, 0.6667, 0.0693], ["N", 0.8333, 0.1667, 0.0693], ["Ga", 0.0, 0.5, 0.1112], ["Ga", 0.1667, 0.8333, 0.1112], ["Ga", 0.0, 0.0, 0.1112], ["Ga", 0.1667, 0.3333, 0.1112], ["Ga", 0.3333, 0.6667, 0.1112], ["Ga", 0.3333, 0.1667, 0.1112], ["Ga", 0.5, 0.5, 0.1112], ["Ga", 0.6667, 0.8333, 0.1112], ["Ga", 0.5, 0.0, 0.1112], ["Ga", 0.6667, 0.3333, 0.1112], ["Ga", 0.8333, 0.6667, 0.1112], ["Ga", 0.8333, 0.1667, 0.1112], ["N", 0.1667, 0.6667, 0.125], ["N", 0.3333, 1.0, 0.125], ["N", 0.1667, 0.1667, 0.125], ["N", 0.3333, 0.5, 0.125], ["N", 0.5, 0.8333, 0.125], ["N", 0.5, 0.3333, 0.125], ["N", 0.6667, 0.6667, 0.125], ["N", 0.8333, 1.0, 0.125], ["N", 0.6667, 0.1667, 0.125], ["N", 0.8333, 0.5, 0.125], ["N", 0.0, 0.8333, 0.125], ["N", 1.0, 0.3333, 0.125], ["Ga", 0.1667, 0.6667, 0.1669], ["Ga", 0.3333, 1.0, 0.1669], ["Ga", 0.1667, 0.1667, 0.1669], ["Ga", 0.3333, 0.5, 0.1669], ["Ga", 0.5, 0.8333, 0.1669], ["Ga", 0.5, 0.3333, 0.1669], ["Ga", 0.6667, 0.6667, 0.1669], ["Ga", 0.8333, 1.0, 0.1669], ["Ga", 0.6667, 0.1667, 0.1669], ["Ga", 0.8333, 0.5, 0.1669], ["Ga", 0.0, 0.8333, 0.1669], ["Ga", 1.0, 0.3333, 0.1669], ["N", 0.0, 0.5, 0.1806], ["N", 0.1667, 0.8333, 0.1806], ["N", 0.0, 0.0, 0.1806], ["N", 0.1667, 0.3333, 0.1806], ["N", 0.3333, 0.6667, 0.1806], ["N", 0.3333, 0.1667, 0.1806], ["N", 0.5, 0.5, 0.1806], ["N", 0.6667, 0.8333, 0.1806], ["N", 0.5, 0.0, 0.1806], ["N", 0.6667, 0.3333, 0.1806], ["N", 0.8333, 0.6667, 0.1806], ["N", 0.8333, 0.1667, 0.1806], ["Ga", 0.0, 0.5, 0.2225], ["Ga", 0.1667, 0.8333, 0.2225], ["Ga", 0.0, 0.0, 0.2225], ["Ga", 0.1667, 0.3333, 0.2225], ["Ga", 0.3333, 0.6667, 0.2225], ["Ga", 0.3333, 0.1667, 0.2225], ["Ga", 0.5, 0.5, 0.2225], ["Ga", 0.6667, 0.8333, 0.2225], ["Ga", 0.5, 0.0, 0.2225], ["Ga", 0.6667, 0.3333, 0.2225], ["Ga", 0.8333, 0.6667, 0.2225], ["Ga", 0.8333, 0.1667, 0.2225], ["N", 0.1667, 0.6667, 0.2362], ["N", 0.3333, 1.0, 0.2362], ["N", 0.1667, 0.1667, 0.2362], ["N", 0.3333, 0.5, 0.2362], ["N", 0.5, 0.8333, 0.2362], ["N", 0.5, 0.3333, 0.2362], ["N", 0.6667, 0.6667, 0.2362], ["N", 0.8333, 1.0, 0.2362], ["N", 0.6667, 0.1667, 0.2362], ["N", 0.8333, 0.5, 0.2362], ["N", 0.0, 0.8333, 0.2362], ["N", 1.0, 0.3333, 0.2362], ["H", 0.3333, 1.0, 0.2581], ["H", 0.1667, 0.1667, 0.2581], ["H", 0.3333, 0.5, 0.2581], ["H", 0.5, 0.8333, 0.2581], ["H", 0.6667, 0.6667, 0.2581], ["H", 0.6667, 0.1667, 0.2581], ["H", 0.8333, 0.5, 0.2581], ["H", 0.0, 0.8333, 0.2581], ["H", 1.0, 0.3333, 0.2581], ["Sm", 0.0982, 0.6446, 0.9385], ["Al", 0.184, 0.629, 0.7491], ["O", 0.594, 0.1619, 0.7193], ["Sm", 0.69, 0.1343, 0.6765], ["O", 0.7259, 0.0154, 0.7163], ["O", 0.6156, 0.7827, 0.6373], ["Al", 0.238, 0.3349, 0.8091], ["Al", 0.8163, 0.823, 0.7889], ["O", 0.7296, 0.4004, 0.7775], ["O", 0.5454, 0.5051, 0.9612], ["O", 0.2718, 0.6938, 0.7821], ["O", 0.9235, 0.4135, 0.8118], ["O", 0.0491, 0.9949, 0.6392], ["Sm", 0.1187, 0.0212, 0.8331], ["Al", 0.6794, 0.6713, 0.8452], ["O", 0.9714, 0.4531, 0.9653], ["Al", 0.5115, 0.3389, 0.6561], ["Sm", 0.479, 0.1348, 0.9234], ["O", 0.2725, 0.7331, 0.9017], ["O", 0.2903, 0.9919, 0.9002], ["O", 0.3072, 0.6022, 0.7309], ["Al", 0.8312, 0.3168, 0.9427], ["Al", 0.0973, 0.831, 0.7707], ["O", 0.5109, 0.9094, 0.7545], ["O", 0.3216, 0.6852, 0.9566], ["O", 0.2652, 0.9392, 0.7871], ["O", 0.6899, 0.0704, 0.8428], ["O", 0.742, 0.575, 0.9074], ["O", 0.8378, 0.1716, 0.9635], ["O", 0.0207, 0.8374, 0.6901], ["O", 0.9058, 0.3124, 0.6861], ["O", 0.9843, 0.0518, 0.863], ["O", 0.3142, 0.6882, 0.636], ["O", 0.3019, 0.0318, 0.698], ["Al", 0.0697, 0.2063, 0.883], ["O", 0.5673, 0.4974, 0.857], ["Al", 0.1468, 0.6465, 0.6507], ["O", 0.1184, 0.7805, 0.638], ["O", 0.657, 0.8122, 0.8538], ["O", 0.029, 0.4646, 0.7515], ["Al", 0.4063, 0.8888, 0.7857], ["O", 0.703, 0.6686, 0.808], ["Al", 0.2946, 0.5966, 0.6938], ["O", 0.834, 0.1824, 0.6374], ["Sm", 0.1144, 0.9856, 0.9277], ["O", 0.6823, 0.8898, 0.9659], ["O", 0.8029, 0.1797, 0.7654], ["Sm", 0.3478, 0.3802, 0.9319], ["Al", 0.0033, 0.8316, 0.6535], ["O", 0.5461, 0.3587, 0.9163], ["O", 0.5163, 0.5256, 0.7333], ["O", 0.228, 0.1715, 0.7908], ["O", 0.5242, 0.9773, 0.6415], ["O", 0.9564, 0.1603, 0.9137], ["Al", 0.0529, 0.403, 0.8327], ["O", 0.7887, 0.4249, 0.8633], ["O", 0.48, 0.8038, 0.8107], ["Al", 0.405, 0.7309, 0.9212], ["Al", 0.6425, 0.4203, 0.8821], ["Al", 0.3879, 0.1341, 0.7867], ["O", 0.1427, 0.8434, 0.9604], ["O", 0.487, 0.2936, 0.809], ["Al", 0.208, 0.8291, 0.8831], ["O", 0.1516, 0.3221, 0.9607], ["O", 0.4497, 0.6023, 0.9158], ["Al", 0.9939, 0.1757, 0.9496], ["Al", 0.4452, 0.323, 0.8442], ["O", 0.7509, 0.7781, 0.7546], ["Al", 0.4398, 0.1674, 0.7165], ["Al", 0.6508, 0.0732, 0.7439], ["Sm", 0.8866, 0.9153, 0.7164], ["O", 0.693, 0.3405, 0.9596], ["O", 0.1224, 0.307, 0.6402], ["Al", 0.9085, 0.4663, 0.7761], ["O", 0.0447, 0.2552, 0.8082], ["Sm", 0.1874, 0.1868, 0.6721], ["O", 0.64, 0.3022, 0.644], ["Al", 0.6451, 0.9131, 0.8257], ["Al", 0.6799, 0.48, 0.9428], ["Al", 0.6568, 0.0147, 0.946], ["Sm", 0.589, 0.4901, 0.7748], ["Al", 0.8787, 0.7319, 0.8935], ["O", 0.991, 0.3017, 0.8663], ["O", 0.3061, 0.448, 0.685], ["O", 0.5139, 0.0774, 0.7943], ["O", 0.0162, 0.4877, 0.6363], ["Sm", 0.7695, 0.014, 0.8835], ["O", 0.1023, 0.9556, 0.7423], ["O", 0.4562, 0.3105, 0.6931], ["O", 0.4519, 0.7555, 0.6861], ["O", 0.1542, 0.6162, 0.6857], ["Sm", 0.9737, 0.6489, 0.8304], ["O", 0.2091, 0.2155, 0.9023], ["Al", 0.1628, 0.8871, 0.7134], ["O", 0.329, 0.1679, 0.9564], ["O", 0.858, 0.863, 0.9094], ["Sm", 0.5553, 0.7525, 0.7289], ["O", 0.9973, 0.0304, 0.9631], ["O", 0.2684, 0.2686, 0.8423], ["O", 0.5788, 0.8826, 0.9174], ["O", 0.834, 0.7106, 0.6398], ["O", 0.356, 0.2211, 0.6385], ["O", 0.516, 0.0207, 0.9619], ["O", 0.9224, 0.4361, 0.9146], ["O", 0.2199, 0.2668, 0.7269], ["Sm", 0.6755, 0.2531, 0.8225], ["Sm", 0.9904, 0.2678, 0.7258], ["Al", 0.9071, 0.1306, 0.786], ["O", 0.8483, 0.719, 0.8571], ["Al", 0.9354, 0.4246, 0.8785], ["O", 0.7051, 0.1589, 0.9202], ["O", 0.555, 0.509, 0.6425], ["O", 0.1633, 0.7703, 0.7383], ["O", 0.7061, 0.7441, 0.691], ["O", 0.0662, 0.5516, 0.8571], ["Al", 0.3505, 0.6205, 0.8037], ["Al", 0.4792, 0.8071, 0.6512], ["Al", 0.6749, 0.6821, 0.6568], ["O", 0.1609, 0.8494, 0.8484], ["O", 0.0435, 0.7615, 0.9027], ["O", 0.9911, 0.6516, 0.7814], ["O", 0.7915, 0.9622, 0.8017], ["O", 0.3854, 0.4857, 0.791], ["O", 0.9888, 0.1127, 0.6924], ["O", 0.8158, 0.6413, 0.9598], ["Al", 0.981, 0.3258, 0.6527], ["O", 0.2313, 0.4897, 0.8264], ["O", 0.9955, 0.1044, 0.7572], ["Sm", 0.6684, 0.7301, 0.9357], ["Al", 0.1767, 0.1372, 0.7538], ["Al", 0.3804, 0.4044, 0.7137], ["O", 0.3851, 0.1872, 0.7506], ["O", 0.9909, 0.8719, 0.7968], ["O", 0.5245, 0.2497, 0.8648]]}, "definitions": "The barrier for holes is the channel's valence edge less the insulator's, and that for electrons is the insulator's conduction edge less the channel's. By our own rule, the glass's valence edge passes over one filled level for every 20 anions, which in oxides usually puts it 0.2 to 0.7 eV under the highest, and with nitrogen can put it further. Its conduction edge passes over up to as many empty levels that are spread over fewer than ten atoms.", "run_times": ["r²SCAN and HSE06 on the channel's crystal in our DFT code (4 atoms): 11 s on 16 vCPUs (Intel Xeon).", "melt, quench and vibrations of the glass with PET-MAD, 6 runs (115 atoms): 1,391 to 3,081 s each on 4 vCPUs (AMD EPYC, Intel Xeon).", "r²SCAN relaxation of the glass in our DFT code, 6 runs (115 atoms): 122 to 533 s each on 16 vCPUs (AMD EPYC, Intel Xeon).", "levels of the glass in our DFT code, once with HSE06 and twice with dielectric-dependent PBE0, 6 runs (115 atoms): 347 to 653 s each on 16 vCPUs (Intel Xeon).", "melt and quench of the insulator on the channel with PET-MAD, 10 runs (302 atoms): 640 to 1,738 s each on 16 vCPUs (AMD EPYC, Intel Xeon).", "r²SCAN relaxation of the stack in our DFT code, 10 runs (392 atoms): 414 to 1,351 s each on 16 vCPUs (Intel Xeon)."]}